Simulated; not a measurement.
{"step": "Al(CH3)I* → Al(CH3)* + I*", "face": "Mo(321)", "about": "Part of a network of reactions for the thermal atomic layer deposition of Mo on itself. The slab was cut from the crystal at rev-vdW-DF2's lattice (a = 3.149 Å), and is 8.2 Å thick, with its lowest 45% of atoms held. It has narrow (110) terraces, between close-packed steps. In rev-vdW-DF2's tests of this slab with Cl, CO and an adatom, a finer k-mesh than the energies' moved an energy of adsorption by up to 0.02 eV (0.9%), a wider cell (where the site was the same) by 0.010 eV (0.5%), and more held layers by 0.007 eV (0.4%), where the percentages are of those energies' mean size.", "method": "Plane-wave PAW DFT in our DFT code. rev-vdW-DF2 made the structures and vibrations, from starts that learned potentials proposed, and r²SCAN+rVV10, optB88-vdW and RPBE are single points on those structures. optB88-vdW is close kin to rev-vdW-DF2, so their agreement shows little, and RPBE has no dispersion, so it binds large fragments too weakly. A star marks what is adsorbed. Each fragment is alone in its cell on a clean face, where a film that grows is crowded and rough. Energies are electronic, with no zero-point energy unless they say so. The slab is Mo66, with its lowest 30 atoms held, in a cell of 1.11 nm² by 25 Å, with a dipole correction. Its k-mesh is 2×2 shifted for structures and 3×3 for energies, which are extrapolated from a Gaussian smearing of 0.2 eV. Each energy had a search for lower electronic states. rev-vdW-DF2's also tested for a magnet, and the other methods have spin only where it found one. Wavenumbers are with the slab held still, so by the reduced mass the stretch of a bond to one of its atoms is too low, by up to about half where that atom is much the lighter. Reactants and products are each at their lowest found, and apart, from runs that aren't among those timed here. Atoms count as bonded within 1.22 times the sum of their covalent radii plus 0.1 Å, and hollows of different stacking aren't told apart.", "search": "The learned potential PET-MAD began 18 scans and 40 guesses with the bonds half made, and refined the lowest, which it also tried at 24 other places. Another learned potential climbed from 32 copies of the lowest tops. DFT tried 2 of the lowest paths, and a lower one may exist. Moves between sites and conformers are taken to be faster than the step. One calculator jumped between all these structures, which is the likely cause of any warning on its trajectory's energy.", "known_errors": ["Against 15 barriers of small molecules on Ru, Rh, Ir and NiAl, derived from measurements (three are those of functionals that match molecular beams, one of them RPBE), the mean absolute error was 0.41 eV (46% of the mean size) in rev-vdW-DF2, 0.50 (55%) in r²SCAN+rVV10, 0.35 (39%) in optB88-vdW and 0.16 (18%) in RPBE. On average rev-vdW-DF2 put the 7 from the gas 0.56 eV (77%) too low, the 5 splittings on the surface 0.29 eV (31%) too low and the 3 recombinations 0.28 eV (22%) too high. In rev-vdW-DF2, 29 differences between them of over 0.2 eV (0.87 on average) were 58% off, and 86% had the right sign. So rev-vdW-DF2 missed our pass mark (0.2 eV and 25%, with differences under 50% off and 85% right in sign). RPBE met it. Trends between faces are barely tested. No measured case had a halogen, a precursor or a large ligand, or was on Mo or a silicide.", "In all 26 whole reactions that were checked against tabulated enthalpies (of metal halides, carbonyls and RuO₄), all four methods put the way from the gaseous precursor to the film too far uphill, by a mean 1.6 to 1.9 eV a molecule (47% to 57% of the mean size). Their spread doesn't show this error, and how it's shared among the steps is unknown.", "A random 162 steps were searched again on PET-MAD alone, about three times as hard and from another seed. In rev-vdW-DF2 its top was over 0.1 eV lower (about 14% of a typical barrier) in 24, and that much higher in 11. Only 10 of the lower ones were converged saddles that lead to the products, and those were at most 0.5 eV lower.", "As a test of the program alone, VASP made r²SCAN+rVV10 single points on the same structures for 1099 steps of smaller fragments without spin. Its barriers differed from our DFT code's by a mean 0.004 eV (0.6% of their mean size), and by at most 0.03."], "outcome": "On the lowest proposed path DFT found no saddle, and its start relaxed straight to the products. The top is no stationary point: DFT relaxed it with its reacting coordinates held where PET-MAD's path was highest, and with springs on any other bond within the adsorbate that was about to part.", "rates": {"about": "By transition-state theory, at kT/h over the highest in free energy of the top and the two sides, with no tunnelling, diffusion or count of equivalent paths. Where two fragments meet, a constant is per site, and is to be multiplied by both coverages. The adsorbate's atoms vibrate harmonically on a rigid slab, with imaginary modes and those under 50 cm⁻¹ raised to that, which understates the entropy of what is loosely bound.", "°C": [200, 300, 400], "backward": {"rev-vdW-DF2_zero_point_change_to_the_top_eV": 0.0, "rev-vdW-DF2_prefactor_over_the_top_at_300_°C_per_s": "9.4e+12", "log10_rate_constant_per_s": {"rev-vdW-DF2": [11.5, 11.8, 12.0], "r²SCAN+rVV10": [10.6, 11.0, 11.3], "optB88-vdW": [12.2, 12.3, 12.5], "RPBE": [13.0, 13.1, 13.1], "range": [2.4, 2.1, 1.8], "range_without_RPBE": [1.6, 1.3, 1.2]}}}, "in_rev-vdW-DF2": {"apart": {"Al(CH3)*": "Al to 6 Mo; C to 1 Mo", "I*": "I to 3 Mo"}, "along_the_path": {"top": {"eV_against_the_top_on_the_structures_mesh": 0.0, "parting_Al1–I6_Å": 4.28, "bonded": "Al to 6 Mo; I to 2 Mo"}, "after": {"eV_against_the_top_on_the_structures_mesh": -0.05, "parting_Al1–I6_Å": 3.6, "bonded": "Al to 6 Mo; I to 3 Mo"}}, "at_the_top": {"bonds_to_the_slab_Å": {"Al1–Mo(s)": [2.62, 2.8, 2.83, 3.04, 3.05, 3.18], "I6–Mo(s)": [2.79, 2.81]}, "own_bonds_Å": {"Al1–C2": 1.99, "C2–H3": 1.1, "C2–H4": 1.1, "C2–H5": 1.1}, "bader_charge_e": 0.02, "bader_charges_e": {"Al1": 1.14, "C2": -0.71, "H3": 0.01, "H4": 0.0, "H5": -0.0, "I6": -0.42}, "work_function_eV": {"clean": 4.45, "with_it": 4.53}, "d_band_centre_of_the_bonded_atoms_when_clean_eV": -0.18, "largest_move_of_a_slab_atom_Å": 0.11, "wavenumbers_cm-1": "20i 52 69 84 98 125 127 171 221 597 612 625 1146 1387 1392 2927 3007 3014", "structure_Å": "Al1 0.00 0.00 0.96; C2 0.01 0.26 2.93; H3 0.76 -0.38 3.41; H4 0.23 1.30 3.19; H5 -0.98 0.00 3.35; I6 3.65 1.75 2.34; Mo(s) -0.88 0.28 -1.49; Mo(s) 1.15 -1.59 -1.37; Mo(s) 2.12 0.84 -0.71; Mo(s) 0.12 2.69 -0.73; Mo(s) -2.84 -0.53 0.02; Mo(s) -0.90 -2.47 0.00; Mo(s) 5.13 1.27 0.02; Mo(s) 3.05 3.27 0.05"}}, "notes": ["Al(CH3)I* has no energy, as it relaxed to Al(CH3)* + I*."], "run_times": ["a search for a fragment's poses with the learned potential PET-MAD (72 atoms): 566 s on 16 vCPUs (Intel Xeon).", "a search for a step's saddles with the learned potential PET-MAD (72 atoms): 877 s on 16 vCPUs (AMD EPYC).", "rev-vdW-DF2 search for a saddle and its ends in our DFT code, with the learned potential PET-MAD choosing the steps, 2 runs (72 atoms): 252 to 1,077 s each on 16 vCPUs (AMD EPYC, Intel Xeon).", "rev-vdW-DF2 relaxation of a slab in our DFT code (66 atoms): 29 s on 16 vCPUs (AMD EPYC).", "rev-vdW-DF2 single point on a slab in our DFT code, with a search for lower electronic states, 3 runs (66 to 72 atoms): 16 to 551 s each on 16 vCPUs (AMD EPYC).", "r²SCAN+rVV10 single point on a slab in our DFT code, with a search for lower electronic states, 2 runs (66 to 72 atoms): 117 to 443 s each on 16 vCPUs (AMD EPYC, Intel Xeon).", "optB88-vdW single point on a slab in our DFT code, with a search for lower electronic states, 2 runs (66 to 72 atoms): 36 to 58 s each on 16 vCPUs (AMD EPYC).", "RPBE single point on a slab in our DFT code, with a search for lower electronic states, 2 runs (66 to 72 atoms): 34 to 47 s each on 16 vCPUs (AMD EPYC).", "searches for saddles and their ends with a learned potential, and not DFT (72 atoms): 29 s on one shared H100.", "rev-vdW-DF2 force constants of an adsorbate by finite differences in our DFT code (72 atoms): 521 s on 16 vCPUs (AMD EPYC)."]}